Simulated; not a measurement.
{"formula": "Sr6ScAl(BO3)6", "space_group": "R-3", "property": "point defect", "of": {"defect": "Mg on Al's site"}, "method": {"name": "HSE06 supercell at one k-point, with the atoms held where r²SCAN left them after a search in PBEsol, and corrected for its size", "program": "VASP 6.6.1, with our DFT code for the band gap and the permittivities, and pydefect 0.10.1 for the correction", "known_error": "Only two deep acceptors' levels were checked, which were 0.06 and 0.13 eV deeper than measured; it binds localised holes less deeply than our study in r²SCAN, by up to 2 eV in the widest gaps."}, "notes": ["Charges from +1 to −1 were calculated, in a supercell of 128 atoms whose images lie 12.0 Å apart. There, at one mean-value k-point, away from Γ, VASP relaxed nine defect structures with PBEsol, and then, with r²SCAN, the best at each charge that the defect held. A relaxation stops, often at its first step in the second functional, once it is predicted to gain under 4 meV more in the first or 8 meV in the second, and that gain is counted. One that runs out of steps may have up to 50 meV left. The size correction (after Kumagai and Oba) uses a static permittivity of 9.9 to 10.5 by axis.", "Only the nearest neighbours are listed, so longer bonds may be left out.", "The remaining notes are on the crystal's structure and ground state.", "The gap in r²SCAN is typically 20 to 30% too narrow, by our tests."], "caution": "Some of these results are doubtful; see the notes after them.", "values": {"host_band_gap_eV": 6.89, "stable_charges": [0, -1], "further_charges_may_be_stable": true, "transition_levels": [{"charges": "0/-1", "above_valence_band_eV": 0.64, "below_conduction_band_eV": 6.26}]}, "structure": {"cell": {"a": 12.04, "c": 9.002}, "sites": [["Sr", "18f", 0.0401, 0.4727, 0.305], ["Sc", "3a", 0, 0, 0], ["Al", "3b", 0, 0, 0.5], ["B", "18f", 0.056, 0.1864, 0.2388], ["O", "18f", 0.0108, 0.2643, 0.1914], ["O", "18f", 0.0279, 0.8754, 0.1428], ["O", "18f", 0.0439, 0.1501, 0.3862]], "relaxed_in": "r²SCAN", "starting_structure": "a calculated one from the Materials Cloud three-dimensional crystals database, as copied in the data set Massive Atomic Diversity"}, "ground_state": {"method": "r²SCAN", "program": "our DFT code", "energy_above_hull_meV_per_atom": 0, "magnetic_order": "none"}, "notes_on_the_results": {"notes": ["VASP then ran HSE06 on two of the defect's structures and on the perfect cell, with the atoms held. Those are the states that were stable in r²SCAN or might become so, and the hybrid hasn't tested any other charge. The valence-band top is the perfect cell's highest level, moved by r²SCAN's step from its k-point to the true top, and the gap of 6.9 eV is HSE06's by our DFT code.", "As the Fermi level rises through the gap, the defect's charge goes from 0 to −1. (0/−1) lies 0.64 eV above the valence-band top and 6.26 eV below the conduction-band bottom. No positive state was found to be stable in the gap (but no starting structure put a second hole into the first one's distortion).", "Counting from the valence-band top, the study from r²SCAN's energies, in the same gap, has (0/−1) at 1.40 eV. That study's energy at a charge of 0 isn't plain r²SCAN's, whose self-interaction tends to spread a carrier. The trapped hole's energy is taken from its orbital, as calculated in the same structure without that carrier.", "At a charge of −1, it has 6 O at 2.05 Å, where Al had 6 O at 1.91 Å. At a charge of 0, with one unpaired electron and 85% of the atoms' spin on two O, it has 6 O at 2.01 to 2.18 Å, where Al had 6 O at 1.91 Å.", "With self-interaction taken out, the study in r²SCAN traps a hole 1.40 eV from the valence-band top, at a charge of 0. Methods can differ by half an eV or more on such a carrier, even on one structure.", "HSE06 often makes so wide a gap too narrow, by a few tenths of an eV or, in the widest, by over 2 eV, so levels may lie further from one edge or both than is given, and one just inside the true gap may be missed."]}, "run_times": {"this_property": ["Our DFT code, r²SCAN single point (32 atoms, 3×3×3 k-mesh): 7 s on 4 vCPUs (Intel Xeon 6975P-C).", "Our DFT code, HSE06 single point with band energies (32 atoms, 3×3×3 k-mesh, bands at 4 k-points): 2.0 min on 16 vCPUs (AMD EPYC).", "Our DFT code, r²SCAN single point with band energies (32 atoms, 4×4×4 k-mesh, bands at 4 k-points): 4 s on 16 vCPUs (AMD EPYC).", "Our DFT code, r²SCAN DFPT Γ-point phonons, permittivity and Born charges with their ground state (32 atoms, 3×3×3 k-mesh, further k-points of its own for the field's response): 55 s on 16 vCPUs (AMD EPYC).", "pydefect, finite-size charge corrections, 15 runs: 2 to 3 s each on 4 vCPUs, summing to 35 s.", "Its runs, timed or not, include those on the perfect crystal, and the semilocal search for the defect's structures."]}}